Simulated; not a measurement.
{"material": "NaTaO₃/KTaO₃ on KTaO₃(001)", "family": "junctions of perovskite oxides", "design": {"substrate": "KTaO3", "face": "001", "first": "NaTaO3", "second": "KTaO3"}, "junction": "NaTaO₃/KTaO₃ on KTaO₃(001)", "structure": "perovskite", "substrate": "KTaO₃", "face": "(001)", "method": {"program": "dft", "version": "0.2.0 for most permittivities and relaxations of superlattices", "settings": "PAW at 520 eV. Each layer is relaxed in r²SCAN as a strained bulk crystal. Its band edges are those of a dielectric-dependent hybrid, which is PBE0 with its share of exact exchange set once to the inverse of the layer's electronic permittivity in r²SCAN. r²SCAN adds the shifts from a finer k-mesh and from spin–orbit coupling. The potentials at the atoms of an r²SCAN superlattice line up the two layers, whose middles are held while the interfaces relax, and the barriers are the mean of its two interfaces'."}, "check_against_measurements": {"summary": "The barrier for holes was compared with five measured junctions (Schafranek et al., 2011; Treske et al., 2015; Baniecki et al., 2017; Kim et al., 2019; Hoffmann et al., 2026), which are too few for a verdict. Two of the five are photoemission values that their authors think 0.3 and 0.4 eV too small, and two more junctions were left out since laboratories disagree. Its mean error was 0.58 eV in a value, more than the measured values' mean size of 0.34 eV, and 0.43 eV in a change between two junctions, which beats predicting no change (0.73 eV) only through one of the five. Two barriers calculated as 1.1 eV were measured as 0.16 and 0.30 eV, and one calculated as −0.54 eV as 0.15 eV. HSE06, which hadn't been chosen beforehand, did better on the same five, with 0.37 eV in a value and 0.16 eV in a change. The barrier for electrons did worse than predicting no change, with a mean error of 1.2 eV on six junctions, whose values were derived from valence offsets and gaps, or from tunnelling fits that their authors call underestimates (Kim et al., 2017 and 2019; Cho et al., 2021). Alloys and the gaps are unchecked.", "properties": {"barrier for holes": {"bar": "missed, with too few cases, an error in a change of 0.43 eV, against a bar of 0.35 and 0.73 for predicting no change, and an error in a value of 0.58 eV, against a bar of 0.17", "least_change_taken_as_resolved": "0.75 eV"}}, "failed": {"barrier for electrons": "an error in a change of 0.83 eV, against a bar of 0.13 and 0.27 for predicting no change"}}, "warnings": "An alloy is one small ordered cell, the interfaces are undoped, and the atoms don't vibrate. Whether a layer could be grown, or would relax its strain, separate or take another structure, is untested. Each bulk layer keeps a centre of inversion, so a ferroelectric is calculated unpolarised. The superlattice's free planes can polarise. In five junctions with a titanate, barring their moves in the plane changed the r²SCAN line-up by up to 0.05 eV. Relaxed in the DFT code's r²SCAN, eleven alloys' lattice constants lay from 0.1% below to 0.8% above the interpolated ones, so an alloy's strains can be out by that much. Two B cations in equal amounts are in rock-salt order, whose gap may be far from a random alloy's. The layers share an AO plane at one interface and a BO₂ plane at the other, and the barriers are the mean of the two. Those planes leave no charge even where the cations' valences differ, so any electron gas is left out.", "definitions": "The barrier for electrons is the second layer's conduction edge less the first's, and that for holes is the first's valence edge less the second's. Of the four methods, the last is the result, and the only one that the check against measurements speaks of. The substrate only sets the lattice in the plane. Strain is positive under tension, against a lattice that in an alloy is interpolated linearly between calculated ones.", "barriers_from_the_first_layer_into_the_second_eV": {"r²SCAN": {"electrons": -0.255, "holes": 0.059}, "HSE06": {"electrons": -0.284, "holes": 0.085}, "dielectric-dependent hybrid": {"electrons": -0.3, "holes": 0.046}, "that hybrid with spin–orbit coupling": {"electrons": -0.33, "holes": 0.04}}, "calculated_alignment": "between straddling and staggered, as one barrier is under 0.1 eV", "layers": [{"material": "NaTaO₃", "is_an_ordered_model_of_an_alloy": false, "strains_along_the_cell_vectors_in_the_plane_percent": [2.79, 2.79], "principal_strains_in_the_plane_percent": [2.79, 2.79], "strain_along_the_growth_percent": -0.48, "mean_bonds_A": {"Ta–O": 1.997}, "mean_B_O_B_angles_degrees": {"in the plane": 165.2, "across the plane": 158.0}, "electronic_permittivity_r2scan": 4.77, "share_of_exact_exchange": 0.21, "orbitals_of_the_edges_r2scan": {"valence": {"O 2p": 0.999}, "conduction": {"O 2p": 0.023, "Ta 5d": 0.973}}, "gap_eV": {"r²SCAN": 2.822, "HSE06": 3.778, "dielectric-dependent hybrid": 4.176, "that hybrid with spin–orbit coupling": 4.064}, "structure_before_relaxing_A": {"symbols": ["O", "O", "O", "O", "O", "O", "O", "O", "O", "O", "O", "O", "Ta", "Ta", "Ta", "Ta", "Na", "Na", "Na", "Na"], "cell": [[5.643, 0.0, 0.0], [0.0, 5.643, 0.0], [0.0, 0.0, 7.637986]], "positions": [[1.269675, 1.551825, -0.190926], [4.091175, 1.269675, 0.190926], [1.551825, 4.373325, -0.190926], [4.373325, 4.091175, 0.190926], [0.282185, 0.0, 1.909496], [2.539315, 2.8215, 1.909496], [1.269675, 1.551825, 4.009919], [4.091175, 1.269675, 3.628067], [1.551825, 4.373325, 4.009919], [4.373325, 4.091175, 3.628067], [-0.282185, 0.0, 5.728489], [3.103685, 2.8215, 5.728489], [0.0, 0.0, 0.0], [2.8215, 2.8215, 0.0], [0.0, 0.0, 3.818993], [2.8215, 2.8215, 3.818993], [2.8215, 0.0, 1.909496], [0.0, 2.8215, 1.909496], [2.8215, 0.0, 5.728489], [0.0, 2.8215, 5.728489]]}, "structure_after_relaxing_A": {"symbols": ["O", "O", "O", "O", "O", "O", "O", "O", "O", "O", "O", "O", "Ta", "Ta", "Ta", "Ta", "Na", "Na", "Na", "Na"], "cell": [[5.643, 0.0, 0.0], [0.0, 5.643, 0.0], [0.0, 0.0, 7.727827]], "positions": [[1.411101, 1.410439, 7.46953], [4.232601, 1.411061, 0.258297], [1.410399, 4.231939, 7.46953], [4.231899, 4.232561, 0.258297], [0.375909, 0.000317, 1.931957], [2.445591, 2.821817, 1.931957], [1.411101, 1.410439, 4.122211], [4.232601, 1.411061, 3.605616], [1.410399, 4.231939, 4.122211], [4.231899, 4.232561, 3.605616], [5.267091, -0.000317, 5.795871], [3.197409, 2.821183, 5.795871], [0.0, 0.0, -0.0], [2.8215, 2.8215, -0.0], [-0.0, 0.0, 3.863914], [2.8215, 2.8215, 3.863914], [2.860302, 0.000919, 1.931957], [-0.038802, 2.822419, 1.931957], [2.782698, -0.000919, 5.795871], [0.038802, 2.820581, 5.795871]]}}, {"material": "KTaO₃", "is_an_ordered_model_of_an_alloy": false, "strains_along_the_cell_vectors_in_the_plane_percent": [0.0, 0.0], "principal_strains_in_the_plane_percent": [0.0, 0.0], "strain_along_the_growth_percent": -0.0, "mean_bonds_A": {"Ta–O": 1.995}, "mean_B_O_B_angles_degrees": {"in the plane": 180.0, "across the plane": 180.0}, "electronic_permittivity_r2scan": 4.91, "share_of_exact_exchange": 0.204, "orbitals_of_the_edges_r2scan": {"valence": {"O 2p": 1.0}, "conduction": {"Ta 5d": 1.0}}, "gap_eV": {"r²SCAN": 2.626, "HSE06": 3.579, "dielectric-dependent hybrid": 3.922, "that hybrid with spin–orbit coupling": 3.775}, "structure_before_relaxing_A": {"symbols": ["O", "O", "O", "O", "O", "O", "O", "O", "O", "O", "O", "O", "Ta", "Ta", "Ta", "Ta", "K", "K", "K", "K"], "cell": [[5.643, 0.0, 0.0], [0.0, 5.643, 0.0], [0.0, 0.0, 7.98]], "positions": [[1.269675, 1.551825, -0.19951], [4.091175, 1.269675, 0.19951], [1.551825, 4.373325, -0.19951], [4.373325, 4.091175, 0.19951], [0.282136, 0.0, 1.995], [2.539364, 2.8215, 1.995], [1.269675, 1.551825, 4.18951], [4.091175, 1.269675, 3.79049], [1.551825, 4.373325, 4.18951], [4.373325, 4.091175, 3.79049], [-0.282136, 0.0, 5.985], [3.103636, 2.8215, 5.985], [0.0, 0.0, 0.0], [2.8215, 2.8215, 0.0], [0.0, 0.0, 3.99], [2.8215, 2.8215, 3.99], [2.8215, 0.0, 1.995], [0.0, 2.8215, 1.995], [2.8215, 0.0, 5.985], [0.0, 2.8215, 5.985]]}, "structure_after_relaxing_A": {"symbols": ["O", "O", "O", "O", "O", "O", "O", "O", "O", "O", "O", "O", "Ta", "Ta", "Ta", "Ta", "K", "K", "K", "K"], "cell": [[5.643, 0.0, 0.0], [0.0, 5.643, 0.0], [0.0, 0.0, 7.979833]], "positions": [[1.410542, 1.410984, 7.979311], [4.232042, 1.410516, 0.000522], [1.410958, 4.232484, 7.979311], [4.232458, 4.232016, 0.000522], [0.000791, -5.2e-05, 1.994958], [2.820709, 2.821448, 1.994958], [1.410542, 1.410984, 3.990439], [4.232042, 1.410516, 3.989395], [1.410958, 4.232484, 3.990439], [4.232458, 4.232016, 3.989395], [5.642209, 5.2e-05, 5.984875], [2.822291, 2.821552, 5.984875], [0.0, -0.0, 0.0], [2.8215, 2.8215, 0.0], [0.0, -0.0, 3.989917], [2.8215, 2.8215, 3.989917], [2.821659, -0.000217, 1.994958], [-0.000159, 2.821283, 1.994958], [2.821341, 0.000217, 5.984875], [0.000159, 2.821717, 5.984875]]}}], "superlattice": {"thicknesses_A": {"KTaO₃": 21.9, "NaTaO₃": 25.1}, "atoms_held": [1, 3, 6, 8, 11, 14, 17, 20, 23, 26, 29, 31, 34, 36, 39, 42, 45, 48, 51, 53, 56, 59, 63, 66, 70, 73, 76, 79, 82, 85, 89, 92, 95, 98, 102, 105, 108, 111, 115, 118], "structure_before_relaxing_A": {"symbols": ["O", "O", "O", "O", "O", "O", "O", "O", "O", "O", "O", "O", "O", "O", "O", "O", "O", "O", "O", "O", "O", "O", "O", "O", "O", "O", "O", "O", "O", "O", "O", "O", "O", "Ta", "Ta", "Ta", "Ta", "Ta", "Ta", "Ta", "Ta", "Ta", "Ta", "Ta", "K", "K", "K", "K", "K", "K", "K", "K", "K", "K", "K", "O", "O", "O", "O", "O", "O", "O", "O", "O", "O", "O", "O", "O", "O", "O", "O", "O", "O", "O", "O", "O", "O", "O", "O", "O", "O", "O", "O", "O", "O", "O", "O", "O", "O", "O", "O", "O", "O", "O", "Ta", "Ta", "Ta", "Ta", "Ta", "Ta", "Ta", "Ta", "Ta", "Ta", "Ta", "Ta", "Ta", "Na", "Na", "Na", "Na", "Na", "Na", "Na", "Na", "Na", "Na", "Na", "Na", "Na"], "cell": [[5.643, 0.0, 0.0], [0.0, 5.643, 0.0], [0.0, 0.0, 47.059978]], "positions": [[1.410542, 1.410984, 47.059456], [1.410542, 1.410984, 7.979311], [1.410542, 1.410984, 15.959144], [4.232042, 1.410516, 7.980355], [4.232042, 1.410516, 15.960188], [1.410958, 4.232484, 47.059456], [1.410958, 4.232484, 7.979311], [1.410958, 4.232484, 15.959144], [4.232458, 4.232016, 7.980355], [4.232458, 4.232016, 15.960188], [0.000791, 5.642948, 1.994958], [0.000791, 5.642948, 9.974791], [0.000791, 5.642948, 17.954624], [2.820709, 2.821448, 1.994958], [2.820709, 2.821448, 9.974791], [2.820709, 2.821448, 17.954624], [1.410542, 1.410984, 3.990439], [1.410542, 1.410984, 11.970272], [1.410542, 1.410984, 19.950105], [4.232042, 1.410516, 3.989395], [4.232042, 1.410516, 11.969228], [4.232042, 1.410516, 19.949061], [1.410958, 4.232484, 3.990439], [1.410958, 4.232484, 11.970272], [1.410958, 4.232484, 19.950105], [4.232458, 4.232016, 3.989395], [4.232458, 4.232016, 11.969228], [4.232458, 4.232016, 19.949061], [5.642209, 5.2e-05, 5.984875], [5.642209, 5.2e-05, 13.964708], [2.822291, 2.821552, 5.984875], [2.822291, 2.821552, 13.964708], [2.822291, 2.821552, 21.944541], [-0.0, -0.0, -0.0], [-0.0, -0.0, 7.979833], [-0.0, -0.0, 15.959666], [2.8215, 2.8215, 7.979833], [2.8215, 2.8215, 15.959666], [-0.0, -0.0, 3.989917], [-0.0, -0.0, 11.96975], [-0.0, -0.0, 19.949583], [2.8215, 2.8215, 3.989917], [2.8215, 2.8215, 11.96975], [2.8215, 2.8215, 19.949583], [2.821659, 5.642783, 1.994958], [2.821659, 5.642783, 9.974791], [2.821659, 5.642783, 17.954624], [5.642841, 2.821283, 1.994958], [5.642841, 2.821283, 9.974791], [5.642841, 2.821283, 17.954624], [2.821341, 0.000217, 5.984875], [2.821341, 0.000217, 13.964708], [0.000159, 2.821717, 5.984875], [0.000159, 2.821717, 13.964708], [0.000159, 2.821717, 21.944541], [1.411101, 1.410439, 23.6182], [1.411101, 1.410439, 31.346027], [1.411101, 1.410439, 39.073854], [4.232601, 1.411061, 24.134794], [4.232601, 1.411061, 31.862621], [4.232601, 1.411061, 39.590448], [4.232601, 1.411061, 0.258297], [1.410399, 4.231939, 23.6182], [1.410399, 4.231939, 31.346027], [1.410399, 4.231939, 39.073854], [4.231899, 4.232561, 24.134794], [4.231899, 4.232561, 31.862621], [4.231899, 4.232561, 39.590448], [4.231899, 4.232561, 0.258297], [0.375909, 0.000317, 25.808454], [0.375909, 0.000317, 33.536281], [0.375909, 0.000317, 41.264108], [2.445591, 2.821817, 25.808454], [2.445591, 2.821817, 33.536281], [2.445591, 2.821817, 41.264108], [1.411101, 1.410439, 27.998708], [1.411101, 1.410439, 35.726535], [1.411101, 1.410439, 43.454362], [4.232601, 1.411061, 27.482113], [4.232601, 1.411061, 35.20994], [4.232601, 1.411061, 42.937767], [1.410399, 4.231939, 27.998708], [1.410399, 4.231939, 35.726535], [1.410399, 4.231939, 43.454362], [4.231899, 4.232561, 27.482113], [4.231899, 4.232561, 35.20994], [4.231899, 4.232561, 42.937767], [5.267091, 5.642683, 21.944541], [5.267091, 5.642683, 29.672368], [5.267091, 5.642683, 37.400195], [5.267091, 5.642683, 45.128022], [3.197409, 2.821183, 29.672368], [3.197409, 2.821183, 37.400195], [3.197409, 2.821183, 45.128022], [-0.0, -0.0, 23.876497], [-0.0, -0.0, 31.604324], [-0.0, -0.0, 39.332151], [2.8215, 2.8215, 23.876497], [2.8215, 2.8215, 31.604324], [2.8215, 2.8215, 39.332151], [2.8215, 2.8215, -0.0], [-0.0, -0.0, 27.740411], [-0.0, -0.0, 35.468238], [-0.0, -0.0, 43.196065], [2.8215, 2.8215, 27.740411], [2.8215, 2.8215, 35.468238], [2.8215, 2.8215, 43.196065], [2.860302, 0.000919, 25.808454], [2.860302, 0.000919, 33.536281], [2.860302, 0.000919, 41.264108], [5.604198, 2.822419, 25.808454], [5.604198, 2.822419, 33.536281], [5.604198, 2.822419, 41.264108], [2.782698, 5.642081, 21.944541], [2.782698, 5.642081, 29.672368], [2.782698, 5.642081, 37.400195], [2.782698, 5.642081, 45.128022], [0.038802, 2.820581, 29.672368], [0.038802, 2.820581, 37.400195], [0.038802, 2.820581, 45.128022]]}, "structure_after_relaxing_A": {"symbols": ["O", "O", "O", "O", "O", "O", "O", "O", "O", "O", "O", "O", "O", "O", "O", "O", "O", "O", "O", "O", "O", "O", "O", "O", "O", "O", "O", "O", "O", "O", "O", "O", "O", "Ta", "Ta", "Ta", "Ta", "Ta", "Ta", "Ta", "Ta", "Ta", "Ta", "Ta", "K", "K", "K", "K", "K", "K", "K", "K", "K", "K", "K", "O", "O", "O", "O", "O", "O", "O", "O", "O", "O", "O", "O", "O", "O", "O", "O", "O", "O", "O", "O", "O", "O", "O", "O", "O", "O", "O", "O", "O", "O", "O", "O", "O", "O", "O", "O", "O", "O", "O", "Ta", "Ta", "Ta", "Ta", "Ta", "Ta", "Ta", "Ta", "Ta", "Ta", "Ta", "Ta", "Ta", "Na", "Na", "Na", "Na", "Na", "Na", "Na", "Na", "Na", "Na", "Na", "Na", "Na"], "cell": [[5.643, 0.0, 0.0], [0.0, 5.643, 0.0], [0.0, 0.0, 47.059978]], "positions": [[1.410544, 1.40775, 46.940143], [1.410542, 1.410984, 7.979311], [1.409845, 1.411069, 15.946699], [4.232042, 1.410516, 7.980355], [4.231827, 1.41175, 15.964985], [1.410821, 4.229313, 46.940292], [1.410958, 4.232484, 7.979311], [1.409769, 4.233117, 15.946765], [4.232458, 4.232016, 7.980355], [4.231735, 4.2326, 15.965047], [0.065684, 5.640603, 2.007988], [0.000791, 5.642948, 9.974791], [0.027558, 5.644161, 17.9466], [2.755556, 2.818981, 2.007985], [2.820709, 2.821448, 9.974791], [2.786748, 2.822422, 17.944853], [1.410722, 1.409077, 4.019335], [1.410542, 1.410984, 11.970272], [1.422594, 1.399056, 20.002294], [4.232244, 1.409234, 3.976263], [4.232042, 1.410516, 11.969228], [4.231293, 1.411777, 19.893402], [1.41058, 4.230571, 4.019322], [1.410958, 4.232484, 11.970272], [1.42198, 4.246117, 20.001912], [4.232055, 4.230735, 3.976182], [4.232458, 4.232016, 11.969228], [4.230848, 4.234475, 19.89328], [5.632954, -0.000768, 5.990158], [5.642209, 5.2e-05, 13.964708], [2.831453, 2.820732, 5.990158], [2.822291, 2.821552, 13.964708], [2.942872, 2.82376, 21.90693], [-0.016471, -0.003227, 0.013096], [0.0, 0.0, 7.979833], [0.001579, 0.000625, 15.953891], [2.8215, 2.8215, 7.979833], [2.818935, 2.822103, 15.954268], [0.003971, -0.001611, 3.997055], [0.0, 0.0, 11.96975], [0.000836, 0.001474, 19.93703], [2.817313, 2.819885, 3.997051], [2.8215, 2.8215, 11.96975], [2.83974, 2.822968, 19.936212], [2.817977, 5.640679, 2.006532], [2.821659, 5.642783, 9.974791], [2.820959, 5.644015, 17.947929], [5.646286, 2.819144, 2.006577], [5.642841, 2.821283, 9.974791], [5.647203, 2.822578, 17.945287], [2.823023, -0.000796, 5.989406], [2.821341, 0.000217, 13.964708], [-0.001637, 2.820699, 5.989404], [0.000159, 2.821717, 13.964708], [0.013259, 2.823216, 21.907945], [1.458169, 1.387503, 23.726073], [1.411101, 1.410439, 31.346027], [1.410822, 1.41062, 39.073283], [4.263959, 1.422541, 24.049126], [4.232601, 1.411061, 31.862621], [4.232262, 1.410898, 39.587162], [4.232184, 1.407681, 0.107095], [1.457217, 4.258627, 23.726535], [1.410399, 4.231939, 31.346027], [1.410533, 4.232095, 39.073312], [4.263074, 4.225441, 24.049393], [4.231899, 4.232561, 31.862621], [4.232077, 4.232453, 39.587177], [4.232228, 4.229091, 0.107254], [0.317742, 0.002276, 25.817337], [0.375909, 0.000317, 33.536281], [0.365524, 0.000213, 41.258249], [2.501807, 2.823259, 25.812902], [2.445591, 2.821817, 33.536281], [2.455911, 2.821645, 41.258226], [1.406947, 1.415573, 27.991533], [1.411101, 1.410439, 35.726535], [1.397215, 1.421938, 43.419395], [4.229675, 1.410179, 27.503676], [4.232601, 1.411061, 35.20994], [4.218944, 1.395856, 42.966658], [1.411632, 4.234365, 27.991304], [1.410399, 4.231939, 35.726535], [1.42393, 4.243385, 43.419304], [4.234403, 4.230692, 27.503553], [4.231899, 4.232561, 35.20994], [4.245206, 4.217401, 42.966532], [5.476023, 5.644717, 21.908077], [5.266168, 5.643387, 29.678748], [5.267091, 5.642683, 37.400195], [5.371073, 5.638804, 45.13109], [3.196918, 2.821996, 29.677643], [3.197409, 2.821183, 37.400195], [3.093098, 2.817659, 45.131096], [0.047182, 0.001869, 23.874184], [0.0, 0.0, 31.604324], [-0.001919, -0.000291, 39.327937], [2.841423, 2.823369, 23.879562], [2.8215, 2.8215, 31.604324], [2.82251, 2.821204, 39.32778], [2.837835, 2.818258, 0.013112], [-0.00421, 0.001245, 27.749328], [0.0, 0.0, 35.468238], [0.007822, -0.002113, 43.188966], [2.827452, 2.822722, 27.747863], [2.8215, 2.8215, 35.468238], [2.81303, 2.819371, 43.189026], [2.85143, 0.001576, 25.776452], [2.860302, 0.000919, 33.536281], [2.8535, -0.000281, 41.265181], [5.636367, 2.822841, 25.8185], [5.604198, 2.822419, 33.536281], [5.610437, 2.821294, 41.265307], [2.835367, 5.644522, 21.887812], [2.785558, 5.643346, 29.670452], [2.782698, 5.642081, 37.400195], [2.810717, 5.640151, 45.146646], [0.037061, 2.821915, 29.671744], [0.038802, 2.820581, 37.400195], [0.010108, 2.81915, 45.146762]]}}, "run_times": ["r²SCAN relaxation of a strained layer in the DFT code, 4 runs (20 atoms): 20 to 51 s each on 16 vCPUs (AMD EPYC, Intel Xeon).", "r²SCAN bands and permittivity of a strained layer in the DFT code, 2 runs (20 atoms): 50 to 69 s each on 16 vCPUs (AMD EPYC, Intel Xeon).", "r²SCAN, HSE06, dielectric-dependent hybrid and spin–orbit levels of a strained layer in the DFT code, 2 runs (20 atoms): 105 to 118 s each on 16 vCPUs (AMD EPYC, Intel Xeon).", "r²SCAN relaxation of the superlattice (120 atoms): 183 s on 16 vCPUs (Intel Xeon)."]}